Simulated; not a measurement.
{"material": "amorphous W₆₈Al₁₄B₁₂Zr₆", "nominal_atomic_percent": {"Al": 14.0, "B": 12.0, "W": 68.0, "Zr": 6.0}, "how_its_cells_were_made": "The learned potential PET-MAD-S 1.6 cooled 6 melts of about 100 atoms (starting temperature 4500 K) at 120 K/ps, with its pressure corrected to DFT's, to 45% of their starting temperature, and then to 300 K in a few ps. VASP, in r²SCAN at one k-point, without spin, then relaxed each glass's atoms and volume at 0 K. So fast a quench leaves more disorder than a real glass has, and the composition may really crystallise or unmix.", "cell": "Number 4 of 6. One cell's values scatter about the glass's.", "atoms_in_the_cell": {"Al": 14, "B": 12, "W": 68, "Zr": 6}, "structure": {"method": "A learned potential's quench, relaxed in r²SCAN by VASP.", "cubic_cell_side_angstrom": 11.511, "positions_angstrom": {"Al": [[2.88, 9.95, 10.11], [5.93, 6.69, 10.79], [7.53, 10.72, 9.85], [3.78, 5.9, 1.62], [1.82, 4.89, 6.15], [2.99, 0.66, 4.67], [4.17, 5.25, 7.7], [10.73, 0.23, 4.21], [7.21, 1.62, 10.11], [0.27, 6.58, 2.27], [9.89, 6.11, 8.76], [8.73, 7.89, 7.01], [7.3, 2.78, 2.44], [6.64, 9.18, 1.03]], "B": [[0.6, 3.6, 2.41], [7.42, 6.75, 5.3], [6.68, 0.27, 5.42], [3.02, 2.75, 3.54], [7.39, 8.47, 5.26], [2.0, 3.41, 10.54], [3.57, 0.8, 1.31], [10.66, 9.51, 4.12], [8.09, 4.82, 1.43], [0.96, 0.54, 5.3], [10.24, 8.5, 9.73], [3.04, 0.32, 8.24]], "W": [[0.11, 10.03, 10.92], [2.56, 1.03, 10.81], [1.29, 5.02, 0.52], [8.82, 10.22, 5.5], [2.13, 4.89, 3.44], [11.22, 6.53, 6.66], [10.23, 2.39, 2.75], [8.63, 9.68, 2.77], [0.81, 8.4, 8.83], [0.83, 2.72, 4.68], [3.55, 2.73, 8.93], [8.82, 5.22, 6.33], [11.14, 8.97, 1.92], [1.97, 10.52, 6.46], [1.73, 7.67, 11.43], [5.99, 5.12, 5.61], [5.37, 2.21, 0.4], [8.05, 4.99, 3.67], [9.13, 9.53, 0.01], [6.82, 2.62, 5.22], [8.75, 2.85, 0.23], [6.01, 4.7, 1.01], [3.72, 6.29, 4.89], [0.3, 2.43, 0.42], [5.11, 0.38, 9.18], [3.58, 7.39, 9.32], [6.21, 10.05, 4.21], [8.05, 7.99, 9.71], [4.18, 8.42, 0.49], [2.1, 10.38, 1.04], [8.3, 5.4, 10.75], [9.53, 2.64, 5.36], [5.02, 11.08, 0.15], [3.86, 3.17, 5.58], [3.76, 9.09, 4.95], [9.72, 10.11, 8.41], [6.07, 3.99, 9.97], [10.94, 4.89, 4.33], [1.98, 1.89, 6.93], [10.19, 4.73, 1.56], [11.16, 3.85, 7.15], [8.46, 7.13, 1.26], [11.16, 9.2, 6.4], [7.69, 0.29, 1.2], [2.45, 7.43, 6.99], [3.14, 3.15, 1.3], [8.19, 0.73, 3.86], [4.8, 0.61, 6.53], [3.96, 9.68, 7.77], [1.33, 10.28, 3.66], [7.0, 5.87, 8.19], [10.64, 0.14, 1.37], [1.59, 1.18, 2.48], [9.86, 0.87, 10.17], [4.19, 10.26, 2.61], [2.61, 7.99, 2.57], [10.72, 7.0, 11.23], [5.5, 7.69, 6.52], [3.64, 5.04, 10.59], [0.59, 2.26, 9.12], [4.97, 4.13, 3.35], [6.78, 9.92, 7.25], [1.29, 5.57, 9.0], [6.02, 3.15, 7.58], [0.81, 11.2, 8.71], [10.86, 4.22, 10.3], [10.86, 0.96, 6.87], [5.55, 9.05, 9.72]], "Zr": [[6.01, 7.33, 3.23], [7.92, 0.84, 7.45], [5.15, 1.25, 3.19], [8.83, 3.33, 8.61], [1.05, 7.56, 4.61], [9.46, 7.38, 4.22]]}}, "density": {"method": "The volume that VASP's r²SCAN gave after the learned potential's quench.", "known_error": "Against 31 measured amorphous metals it was 3% high on average, and its root-mean-square error in a change was 9%.", "g_per_cm3": 14.8}, "resistivity": {"method": "Calculated by the Kubo–Greenwood formula, in r²SCAN without spin, by our plane-wave PAW DFT code, at 500 eV on a shifted 3×3×3 mesh. The formula's delta function is broadened to a half-width of 0.1 eV at 1/e of its height. The conductivity is averaged over the axes. The structure is VASP's relaxed one, with no thermal motion, so the temperature enters only by the Fermi function. Spin–orbit coupling, localisation beyond the cell, and a real sample's impurities, voids and surfaces are left out.", "known_error": "It narrowly missed our bar on 93 measured amorphous metals with under 40% of Mn, Fe and Co. It was about 10% low on average, and the root-mean-square error of the logarithm was 26% (32% among films), against 53% for one constant. By a split made afterwards, the 71 that are based on transition metals give 21% against 28%, with 83% of clearly different pairs in the right order, where our bar is 85%. All ten that measure over 300 µΩ cm came out at 0.4 to 0.7 of that. Only one of the 93 held nitrogen, and none was a boride or phosphide of an early transition metal.", "at_300_k_microohm_cm": 178.0, "at_other_broadenings_microohm_cm": {"0.05 eV": 190.0, "0.2 eV": 172.0, "0.4 eV": 164.0}, "notes_on_the_results": {"cautions": ["Among the checked alloys that were calculated at 100 to 200 µΩ cm, one constant did as well as this method (22%), so a small difference from another such alloy may not be real."]}}, "density_of_states": {"method": "Our sums over the same levels, in r²SCAN without spin, by our plane-wave PAW DFT code, each broadened by exp(−x²/s²) with s = 0.15 eV, and counting both spins.", "known_error": "It wasn't checked against measurements. A measured Sommerfeld coefficient is larger than the bare one, by the electrons' coupling to vibrations and spins.", "at_the_fermi_level_per_ev_and_atom": 0.53}, "run_times": ["r²SCAN ground state and Kubo–Greenwood sums in our DFT code (100 atoms): 182 s on 16 vCPUs (AMD EPYC)."]}